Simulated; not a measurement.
{"formula": "RbYCuSe3", "space_group": "P2_1/m", "property": "plasma frequency and Fermi velocity", "method": {"name": "r²SCAN+rVV10", "program": "The DFT code and BoltzTraP2 26.3.1", "known_error": "In our tests on 28 metals, its plasma frequencies missed the measured ones by 13% in the median and were mostly too high, most of all in the magnets Fe and FeSn, at 1.7 and 2.6 times the measured."}, "notes": ["BoltzTraP2 interpolated the bands from 3413 irreducible k-points. The sums over the Fermi surface are at 300 K, without spin–orbit coupling. The plasma frequency is Drude's, unscreened. All electrons are taken to have one mean free path λ, which isn't calculated. Correlations that make electrons heavier are left out."], "structure": {"cell": {"a": 9.24, "b": 4.055, "c": 9.614, "beta": 109.55}, "sites": [["Rb", "2e", 0.2097, 0.25, 0.2452], ["Y", "2e", 0.6756, 0.25, 0.1406], ["Cu", "2e", 0.0826, 0.25, 0.6043], ["Se", "2e", 0.1107, 0.25, 0.8626], ["Se", "2e", 0.5293, 0.25, 0.8305], ["Se", "2e", 0.8121, 0.25, 0.4625]], "relaxed_in": "r²SCAN+rVV10", "starting_structure": "a calculated one from the Alexandria database"}, "values": {"plasma_frequency_eV": 1.66, "rms_fermi_velocity_1e5_m_per_s": 2.28, "resistivity_times_mean_free_path_1e-16_ohm_m2": 43.1, "lowest_plasma_frequency_eV": 0.71, "highest_plasma_frequency_eV": 2.39, "resistivity_times_mean_free_path_along_best_axis_1e-16_ohm_m2": 21.7, "resistivity_times_mean_free_path_along_worst_axis_1e-16_ohm_m2": 185}, "ground_state": {"method": "r²SCAN+rVV10", "program": "dft", "energy_above_hull_meV_per_atom": 53, "magnetic_order": "none"}, "notes_on_the_results": {"notes": ["The plasma frequency is 2.39 eV along b, 1.44 at 17° from the normal to the ab plane and 0.71 at 17° from a, with a root mean square of 1.66. On their own k-mesh, these sums have 0.58 states per eV and atom at the Fermi level.", "The resistivity times λ is 21.7 × 10⁻¹⁶ Ω m² along b, 55.1 at 15° from the normal to the ab plane and 185 at 15° from a, with a harmonic mean of 43.1."]}, "run_times": {"this_property": ["r²SCAN+rVV10 single point with band energies, 11 runs (12 atoms, 120 k-points): from 32 s (bands at 320 k-points) to 75 s (bands at 1,137 k-points) on 16 vCPUs, summing to 8.8 min.", "BoltzTraP2, band interpolation and Boltzmann transport, 4 runs (12 atoms, 7 bands): from 2 s (65 irreducible k-points) to 9 s (1,242 irreducible k-points) on 4 vCPUs (AMD EPYC), summing to 19 s.", "BoltzTraP2, band interpolation and Boltzmann transport (12 atoms, 7 bands, 3,413 irreducible k-points): 24 s on 32 vCPUs (AMD EPYC).", "Together these used 2.6 vCPU-hours."]}}